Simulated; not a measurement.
{"formula": "Sr3CaMn2FeO10", "space_group": "I4mm", "property": "plasma frequency and Fermi velocity", "method": {"name": "r²SCAN+U (U = 1.7 eV on Mn and 2.5 eV on Fe)", "program": "The DFT code and BoltzTraP2 26.3.1", "known_error": "In our tests on 28 metals, its plasma frequencies missed the measured ones by 13% in the median and were mostly too high, most of all in the magnets Fe and FeSn, at 1.7 and 2.6 times the measured."}, "notes": ["BoltzTraP2 interpolated the bands from 273 irreducible k-points. The sums over the Fermi surface are at 300 K, without spin–orbit coupling. The plasma frequency is Drude's, unscreened. All electrons are taken to have one mean free path λ, which isn't calculated. Correlations that make electrons heavier are left out.", "These figures depend on the U, and this method can leave a real Mott insulator metallic.", "These are the figures of the magnetic order that is given, and can change much with that order.", "The remaining notes are on the crystal's structure and ground state.", "r²SCAN+U can choose the wrong magnetic order, or give one to a crystal that really has none."], "caution": "The crystal's structure or ground state is in some doubt; see the notes after the results.", "values": {"plasma_frequency_eV": 1.41, "rms_fermi_velocity_1e5_m_per_s": 2.55, "resistivity_times_mean_free_path_1e-16_ohm_m2": 82.2, "lowest_plasma_frequency_eV": 0.42, "highest_plasma_frequency_eV": 1.7, "resistivity_times_mean_free_path_along_best_axis_1e-16_ohm_m2": 57.6, "resistivity_times_mean_free_path_along_worst_axis_1e-16_ohm_m2": 557, "spin_polarisation_of_current_percent": 100}, "structure": {"cell": {"a": 3.8, "c": 27.49}, "sites": [["Sr", "2a", 0, 0, 0], ["Sr", "2a", 0, 0, 0.1339], ["Sr", "2a", 0, 0, 0.2736], ["Ca", "2a", 0, 0, 0.4044], ["Mn", "2a", 0, 0, 0.5618], ["Mn", "2a", 0, 0, 0.8457], ["Fe", "2a", 0, 0, 0.7037], ["O", "2a", 0, 0, 0.4924], ["O", "2a", 0, 0, 0.633], ["O", "2a", 0, 0, 0.7751], ["O", "2a", 0, 0, 0.9132], ["O", "4b", 0, 0.5, 0.0639], ["O", "4b", 0, 0.5, 0.2041], ["O", "4b", 0, 0.5, 0.346]], "relaxed_in": "r²SCAN+U (U = 1.7 eV on Mn and 2.5 eV on Fe)", "starting_structure": "a calculated one from the Materials Project"}, "ground_state": {"method": "r²SCAN+U", "program": "dft", "energy_above_hull_meV_per_atom": 28, "magnetic_order": "ferromagnetic", "kind_of_order_is_decided_in_this_method": false}, "notes_on_the_results": {"notes": ["The plasma frequency is 1.70 eV in the ab plane and 0.42 along c, with a root mean square of 1.41.", "The resistivity times λ is 57.6 × 10⁻¹⁶ Ω m² in the ab plane and 557 along c, with a harmonic mean of 82.2.", "The mean plasma frequency is 1.41 eV for the majority spin and 0.01 eV for the minority spin, which add in squares. In these sums the two spins have 0.14 and 0.00 states per eV and atom. With one relaxation time, the current's spin polarisation is 100%, in favour of the majority spin.", "The remaining notes are on the crystal's structure and ground state.", "The magnetic order is undecided, since the lowest states are too close to rank with confidence.", "The Fe ions lie on a symmetry axis and, by a rough count from the net moment, may have their d level partly filled, and no run started from a Jahn–Teller distortion that alternates from ion to ion. So r²SCAN+U could have missed a gap that needs such a distortion, or an order of the orbitals or charges.", "The crystal comes out as a metal with its U, which suits insulators: a U favours moments, and an order of charges or orbitals that would open a gap can be missed."]}, "run_times": {"this_property": ["r²SCAN+U single point with band energies, 5 runs (17 atoms, 648 k-points, spin-polarised): from 39 s (bands at 51 k-points) to 1.7 min (bands at 320 k-points) on 16 vCPUs (AMD EPYC), summing to 6.0 min.", "BoltzTraP2, band interpolation and Boltzmann transport, 3 runs (17 atoms): from 3 s (11 bands, 51 irreducible k-points) to 4 s (11 bands, 273 irreducible k-points) on 4 vCPUs (AMD EPYC), summing to 10 s.", "Together these used 96 vCPU-minutes."]}}